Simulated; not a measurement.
{"formula": "Rh2PdSn", "space_group": "I4/mmm", "property": "plasma frequency and Fermi velocity", "method": {"name": "r²SCAN", "program": "The DFT code and BoltzTraP2 26.3.1", "known_error": "In our tests on 28 metals, its plasma frequencies missed the measured ones by 13% in the median and were mostly too high, most of all in the magnets Fe and FeSn, at 1.7 and 2.6 times the measured."}, "notes": ["BoltzTraP2 interpolated the bands from 301 irreducible k-points. The sums over the Fermi surface are at 300 K, without spin–orbit coupling. The plasma frequency is Drude's, unscreened. All electrons are taken to have one mean free path λ, which isn't calculated. Correlations that make electrons heavier are left out.", "These are the figures of the magnetic order that is given, and can change much with that order."], "caution": "The crystal's structure or ground state is in some doubt; see the notes after the results.", "structure": {"cell": {"a": 4.118, "c": 7.277}, "sites": [["Rh", "4d", 0, 0.5, 0.25], ["Pd", "2a", 0, 0, 0], ["Sn", "2b", 0, 0, 0.5]], "relaxed_in": "r²SCAN", "starting_structure": "a calculated one from the Alexandria database"}, "values": {"plasma_frequency_eV": 4.73, "rms_fermi_velocity_1e5_m_per_s": 3.27, "resistivity_times_mean_free_path_1e-16_ohm_m2": 8.8, "lowest_plasma_frequency_eV": 4.28, "highest_plasma_frequency_eV": 5.53, "resistivity_times_mean_free_path_along_best_axis_1e-16_ohm_m2": 7.32, "resistivity_times_mean_free_path_along_worst_axis_1e-16_ohm_m2": 9.78, "spin_polarisation_of_current_percent": 25}, "ground_state": {"method": "r²SCAN", "program": "dft", "energy_above_hull_meV_per_atom": 68, "magnetic_order": "ferromagnetic", "kind_of_order_is_decided_in_this_method": false}, "notes_on_the_results": {"notes": ["The plasma frequency is 4.28 eV in the ab plane and 5.53 along c, with a root mean square of 4.73.", "The resistivity times λ is 9.78 × 10⁻¹⁶ Ω m² in the ab plane and 7.32 along c, with a harmonic mean of 8.80.", "The mean plasma frequency is 3.74 eV for the majority spin and 2.91 eV for the minority spin, which add in squares. In these sums the two spins have 0.41 and 0.83 states per eV and atom, with root-mean-square velocities of 4.48 and 2.45 × 10⁵ m/s. With one relaxation time, the current's spin polarisation is 25%, in favour of the majority spin.", "The remaining notes are on the crystal's structure and ground state.", "The magnetic order is undecided, since the lowest states are too close to rank with confidence. DFT often gives a metal weak moments that the real one lacks, so this one's may not be real."]}, "run_times": {"this_property": ["r²SCAN single point with band energies, 3 runs (4 atoms, 3,456 k-points, spin-polarised): from 12 s (bands at 114 k-points) to 16 s (bands at 301 k-points) on 16 vCPUs, summing to 41 s.", "BoltzTraP2, band interpolation and Boltzmann transport, 2 runs (4 atoms, 11 bands): 20 s (114 irreducible k-points) and 23 s (301 irreducible k-points) on 4 vCPUs (AMD EPYC).", "Together these used 14 vCPU-minutes."]}}